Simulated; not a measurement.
{"title": "Diffusion of Zr through HfB₂, by Hf vacancies", "series": ["Guests in HfB₂, on the Hf site", "Zr in conducting borides, oxides and phosphides, on a metal's site"], "method": "Plane-wave PAW DFT in our DFT code, in a neutral periodic cell of the ideal crystal, of fixed size, at 0 K, with no zero-point energy or spin–orbit coupling. The learned potential PET-OMat-S 1.0 proposed starting structures, and gives none of the values. r²SCAN relaxed them with quicker settings: a 2×2×2 k-mesh, a smearing of 0.2 eV, coarser grids, larger cores for a host's late metals, and plane waves that fade out around 390 eV. r²SCAN's energies are single points at those structures, on a 5×5×5 mesh (interpolated from a coarser one) with that cutoff at 390 eV and a search for lower electronic and magnetic states, and are extrapolated from a smearing of 0.1 eV to none. PBEsol, RPBE and optB86b-vdW gave single points on the coarse mesh, with spin only where r²SCAN has moments and with those structures stretched to each one's own lattice, and take r²SCAN's correction for the mesh.", "search": "The potential found 7 forms and tried 37 paths between them. r²SCAN then made 8 relaxations, screened the saddles that could matter by single points, and made 4 climbing-image elastic bands, from bent starts. No saddle's vibrations were calculated. The search allows one vacancy, within 5.7 Å of the guest, and at most one host atom on a wrong site, so it leaves out clusters of vacancies. This is diffusion through the perfect lattice, while in a real film grain boundaries are often much faster.", "definitions": "The migration barrier is the highest saddle of the lowest path found on which the guest can travel without end, over the defect's lowest form. The pair has to travel as a whole, so the vacancy must also get round the guest, or leave it and come back. A binding energy is positive where the two attract. The activation energies are the highest saddle over the lone guest on its site, with and without the cost of making the vacancy, and hold at low temperature while few guests are paired. But where a vacancy costs less than the binding energy, most guests on these sites are paired in equilibrium, so the one with equilibrium vacancies counts from the pair, and equals the migration barrier. Clusters aren't allowed for. A guest that prefers another sort of site has to pay that difference too. A removed host atom goes to a reservoir at either of two limits. Each is where the host meets that pure element (hexagonal close-packed Hf; α-rhombohedral B) or, if that comes first, where the other element's vacancies cost nothing. Each method has its own limits, which are named as in r²SCAN. These are outer bounds, which ignore antisites, the host's other compounds and any that the guest would form. A relaxation volume is by how much the defect would swell the crystal at a fixed shape (which the bulk modulus also assumes), and directions are on the conventional cell's three axes.", "known_errors": "Against measurements, the main method's activation energies with equilibrium vacancies, taken at a pure element's chemical potential or midway between the two and not at these records' narrower limits, were 51% off on average (2.25 eV, and at worst 101% too high, for Mo in MoSi₂) for 10 cases in TiC, ZrC, NbC, NiAl, MoSi₂, TiSi₂, CoSi₂ and TiN, and 9 were too high. That misses our mark for the values. The other functionals erred alike. The cell's size and the search's limits explain a part. The rest, which wasn't tested, is probably that real samples are off stoichiometry, and diffuse by clusters of defects or along boundaries. So diffusion in a real film may be many decades faster. The barrier wasn't checked apart from the other terms. In tests, a final mesh 1.6 times as dense moved 9 barriers by 0.01 eV on average (0.4% of their size, and 0.03 eV at most), and 21 vacancies' formation energies by 0.03 eV on average (1.4% of their size, and 0.13 eV at most). Cells of twice the size moved 14 barriers by 0.09 eV on average (3.0% of their size, and 0.39 eV at most), and 12 vacancies' formation energies by 0.07 eV on average (2.3% of their size, and 0.29 eV at most). VASP in our DFT code's place moved 7 barriers by 0.01 eV on average (0.3% of their size, and 0.02 eV at most), and 4 vacancies' formation energies by 0.01 eV on average (0.3% of their size, and 0.02 eV at most). The search can miss a lower path or form. Of 53 routes that a test searched again, twice as hard and with other potentials, 4 ended with a saddle or a resting form over 0.1 eV lower, and 2 with one that much higher, by up to 23% of the barrier. Binding energies are less sure in proportion. The denser mesh moved 7 of them by 0.03 eV on average (9% of their size, and 0.06 eV at most), and the larger cells moved 10 by 0.04 eV (10%, and 0.14 eV at most).", "host": {"name": "HfB₂", "structure": "AlB₂ type", "space_group": "P6/mmm (191)", "r²SCAN lattice constants, Å": [3.137, 3.137, 3.479], "r²SCAN bulk modulus, GPa": 258, "supercell": "192 sites, at least 12.55 Å from their images", "formation energy, eV per atom": {"r²SCAN": -1.07, "PBEsol": -1.08, "RPBE": -0.98, "optB86b-vdW": -1.04}, "r²SCAN mean Bader charges, e": {"Hf": 1.7, "B": -0.85}, "r²SCAN chemical potentials, in eV from the pure elements'": {"Hf-rich": {"Hf": 0.0, "B": -1.6}, "B-rich": {"Hf": -3.21, "B": 0.0}}}, "values": {"migration barrier, eV": {"r²SCAN": 6.65, "PBEsol": 6.73, "RPBE": 6.35, "optB86b-vdW": 6.52}, "vacancy's formation energy, eV": {"against pure Hf": {"r²SCAN": 4.62, "PBEsol": 5.1, "RPBE": 4.33, "optB86b-vdW": 4.76}, "Hf-rich": {"r²SCAN": 4.62, "PBEsol": 5.1, "RPBE": 4.33, "optB86b-vdW": 4.76}, "B-rich": {"r²SCAN": 1.41, "PBEsol": 1.86, "RPBE": 1.39, "optB86b-vdW": 1.63}}, "activation energy with equilibrium vacancies, eV": {"Hf-rich": {"r²SCAN": 11.28, "PBEsol": 11.84, "RPBE": 10.69, "optB86b-vdW": 11.28}, "B-rich": {"r²SCAN": 8.07, "PBEsol": 8.6, "RPBE": 7.75, "optB86b-vdW": 8.16}}, "binding energy of the lowest pair, eV": {"r²SCAN": 0.0, "PBEsol": -0.01, "RPBE": -0.01, "optB86b-vdW": -0.01}, "activation energy at a fixed concentration of vacancies, eV": {"r²SCAN": 6.65, "PBEsol": 6.74, "RPBE": 6.36, "optB86b-vdW": 6.53}, "r²SCAN binding energy of a pair 5.43 Å apart, eV": 0.0, "the path's highest hop that moves the guest": {"in which": "the guest moves 3.06 Å", "its top over the lowest pair, eV": {"r²SCAN": 6.56, "PBEsol": 6.67, "RPBE": 6.32, "optB86b-vdW": 6.46}}, "directions": "That barrier is for travel within the (0 0 1) plane or any equivalent. A vacancy that goes further than 5.7 Å from the guest wasn't tried, and might open more directions at that barrier.", "migration barrier in all three dimensions (an upper bound), eV": {"r²SCAN": 9.23, "PBEsol": 9.27, "RPBE": 8.68, "optB86b-vdW": 9.07}, "agreement": "r²SCAN, PBEsol, RPBE and optB86b-vdW put the migration barrier from 6.35 to 6.73 eV, a spread of 6% of r²SCAN's value."}, "rates": {"about": "Each is log₁₀ of a rate in s⁻¹, as ν exp(−E/kT) with that functional's energy. ν is 4.4 THz, the frequency in a sine-shaped well of the limiting hop's r²SCAN height, length and mass. That leaves out the entropy and the number of equivalent hops, which can add two or more decades, and an error of 0.1 eV is 0.75 decades at 400 °C.", "one pair's passages over the highest saddle": {"100 °C": {"r²SCAN": -77.2, "PBEsol": -78.3, "RPBE": -73.2, "optB86b-vdW": -75.4}, "400 °C": {"r²SCAN": -37.1, "PBEsol": -37.8, "RPBE": -34.9, "optB86b-vdW": -36.2}, "800 °C": {"r²SCAN": -18.6, "PBEsol": -19.0, "RPBE": -17.2, "optB86b-vdW": -18.0}}}, "the lowest form, in r²SCAN": {"form": "The guest is on a site of Hf, 0.01 Å from its centre. Empty site: Hf (5.4 Å from the guest).", "guest's nearest atoms' distances, Å": {"B": [2.52, 2.52, 2.52, 2.52, 2.52, 2.52, 2.52, 2.52, 2.52, 2.52, 2.53, 2.53], "Hf": [3.14, 3.14, 3.15, 3.15, 3.15, 3.15]}, "guest's Bader charge, e": 1.65, "guest's Bader volume, Å³": 11.5, "guest's moment, μB": 0.0, "relaxation volume, Å³": -1.9, "atoms around the guest (x y z from it, Å)": "B -1.57 0.90 -1.75; B -1.57 0.91 1.75; B 0.00 -1.81 -1.75; B 0.00 -1.81 1.75; B 0.01 1.82 1.75; B 1.58 -0.91 1.75; B 1.58 -0.91 -1.75; B 0.01 1.82 -1.75; B 1.58 0.91 1.75; B 1.58 0.91 -1.75; B -1.58 -0.91 1.75; B -1.58 -0.91 -1.75; Hf -1.56 2.72 0.00; Hf 1.58 -2.71 0.00; Hf -1.60 -2.71 0.00; Hf 3.15 0.00 0.00; Hf -3.15 -0.03 0.00; Hf 1.58 2.73 0.00; Hf 0.01 0.00 3.48; Hf 0.01 0.00 -3.48"}, "the highest saddle, in r²SCAN": {"on a hop in which": "an atom of Hf moves 3.06 Å", "that atom's nearest atoms' distances, Å": {"B": [2.22, 2.22, 2.22, 2.22], "Hf": [2.79, 2.8]}, "guest's nearest atoms' distances, Å": {"B": [2.5, 2.5, 2.51, 2.51, 2.52, 2.52, 2.52, 2.53, 2.54, 2.54, 2.54, 2.54], "Hf": [3.1, 3.11, 3.16, 3.17, 3.18]}, "guest's Bader charge, e": 1.68, "guest's Bader volume, Å³": 11.7, "guest's moment, μB": 0.0, "relaxation volume, Å³": 4.7, "atoms around the guest (x y z from it, Å)": "B 0.01 -1.79 1.75; B 0.01 -1.79 -1.75; B -1.57 -0.90 1.74; B -1.56 -0.90 -1.74; B 1.59 -0.88 1.75; B 1.59 -0.88 -1.75; B -1.55 0.94 1.76; B -1.55 0.94 -1.76; B 0.03 1.85 1.75; B 0.03 1.85 -1.75; B 1.60 0.94 1.75; B 1.60 0.94 -1.75; Hf 1.57 -2.68 0.00; Hf -3.11 0.12 0.00; Hf -1.54 2.76 0.00; Hf 3.17 0.03 0.00; Hf 1.60 2.75 0.00; Hf 0.03 0.04 3.49; Hf 0.03 0.04 -3.49"}, "path": {"about": "Energies here are r²SCAN's with the quicker settings, over form A, which is the lowest with the final ones. These hops can be repeated without end, and each round advances the guest by 1.57 Å along [0 1 0] on average.", "forms": {"A": {"energy, eV": 0.0, "form": "The guest is on a site of Hf, 0.01 Å from its centre. Empty site: Hf (5.4 Å from the guest)."}, "B": {"energy, eV": 0.01, "form": "The guest is on a site of Hf, 0.04 Å from its centre. Empty site: Hf (3.1 Å from the guest)."}}, "hops": [{"from": "A", "to": "B", "in which": "an atom of Hf moves 3.06 Å", "top, eV": 6.65}, {"from": "B", "to": "B", "in which": "the guest moves 3.06 Å", "top, eV": 6.56}, {"from": "B", "to": "A", "in which": "an atom of Hf moves 3.06 Å", "top, eV": 6.65}]}, "run_times": ["r²SCAN relaxation of the perfect supercell, in our DFT code (192 atoms): 156 s on 16 vCPUs (AMD EPYC).", "r²SCAN single points at the full cutoff, on the fine mesh with a search for lower electronic states, and on the coarse mesh, in our DFT code, 2 runs (191 to 192 atoms): 618 to 820 s each on 32 vCPUs (AMD EPYC, Intel Xeon).", "single points in PBEsol, RPBE, optB86b-vdW, in our DFT code, 2 runs (191 to 192 atoms): 311 to 330 s each on 8 vCPUs (AMD EPYC).", "relaxations of a reference crystal or molecule in each functional, in our DFT code, 8 runs (2 to 36 atoms): 6 to 49 s each on 8 vCPUs (AMD EPYC).", "a search for forms and paths with the learned potential PET-OMat-S 1.0, which only proposes structures (191 atoms): 638 s on 8 vCPUs (Intel Xeon).", "a stretch of the search for the lowest path, which is many r²SCAN relaxations and elastic bands, in our DFT code (191 atoms): 165 s on one H100.", "r²SCAN single points at the full cutoff, on the fine mesh with a search for lower electronic states, and on the coarse mesh, in our DFT code, 7 runs (191 to 192 atoms): 40 to 49 s each on one H100.", "single points in PBEsol, RPBE, optB86b-vdW, in our DFT code, 2 runs (191 to 192 atoms): 11 to 46 s each on one H100.", "a search for single sites' forms with the learned potential PET-OMat-S 1.0, which only proposes structures, 2 runs (191 to 192 atoms): 133 to 1,089 s each on 4 vCPUs (AMD EPYC).", "r²SCAN relaxations of one site, in our DFT code, 2 runs (191 to 192 atoms): 166 to 210 s each on 8 vCPUs (AMD EPYC, AMD EPYC 9755)."]}